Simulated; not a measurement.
{"formula": "ScIrGe", "space_group": "P-62m", "property": "Mössbauer parameters", "of": {"nucleus": "193Ir"}, "method": {"name": "r²SCAN", "program": "dft", "known_error": "These runs use's own PAW data, which differ from the ground state's."}, "notes": ["Spin–orbit coupling is left out, which can move the gradients at and beside Ir. In our tests it moved some heavy elements' by next to nothing, and Bi's in Bi₂Se₃ by over half."], "caution": "The crystal's structure or ground state is in some doubt; see the notes after the results.", "values": {"sites": {"Ir": {"isomer_shift_mm_per_s": -0.14, "quadrupole_splitting_mm_per_s": 1.75, "Vzz_1e21_V_per_m2": 11.3, "asymmetry": 0.16, "Vzz_axis": "along c"}}}, "structure": {"cell": {"a": 6.638, "c": 3.868}, "sites": [["Sc", "3f", 0.4184, 0, 0], ["Ir", "3g", 0.7544, 0, 0.5], ["Ge", "1a", 0, 0, 0], ["Ge", "2d", "1/3", "2/3", 0.5]], "relaxed_in": "r²SCAN", "starting_structure": "a calculated one from the Open Quantum Materials Database"}, "ground_state": {"method": "r²SCAN", "program": "dft", "energy_above_hull_meV_per_atom": 6, "magnetic_order": "none"}, "notes_on_the_results": {"notes": ["The parameters are for atoms at rest. Velocities are for the γ ray of 73 keV. The splitting has the sign of eQVzz, for the ground level's tabulated quadrupole moment Q of +751 mb (Stone, IAEA, INDC(NDS)-0833, 2021).", "By Löwdin's projections in the DFT code, Ir's d orbitals hold 8.08 electrons, and dxy + dx²−y² − (dxz + dyz)/2 − dz² is −0.17, with z along the axis of Vzz. These counts move charge from anions to cations, so they compare only between sites with like neighbours, and to about 0.03 electron. A positive imbalance makes Vzz more positive, but uneven p orbitals, which aren't counted, often outweigh it.", "The isomer shift is against Ir metal, from the density at the nucleus by a straight line that is fitted to the measured shifts of 7 sites. So few sites make the known error itself unsure, and five of them are complex ions, which we calculated in salts of our own choice.", "The remaining notes are on the crystal's structure and ground state.", "The crystal lies 6 meV per atom above another structure of this formula, one from the Materials Project in space group Pnma."]}, "run_times": {"this_property": ["r²SCAN single point with electric field gradients (9 atoms, 3,087 k-points): 2.3 min on 4 vCPUs (Intel Xeon).", "r²SCAN single point with electric field gradients on a coarser k-mesh as a check (9 atoms, 1,700 k-points): 84 s on 4 vCPUs (Intel Xeon).", "r²SCAN single point (9 atoms, 832 k-points): 29 s on 4 vCPUs (AMD EPYC).", "Together these used 17 vCPU-minutes."]}}